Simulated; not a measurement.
{"formula": "C3H6N6O", "space_group": "P2_1/c", "property": "orbital make-up of the electronic states", "method": {"name": "r²SCAN+rVV10, with Löwdin's projections of the states", "program": "our DFT code", "known_error": "In our tests on 61 crystals, our DFT code and VASP agreed within 0.05 eV on a centre and 1 point on a share nine times in ten, but another choice of orbitals often changes a share by 10 to 60% of itself, and typically moves a centre by 0.1 eV, or by 0.3 for an early metal's d and 0.7 for a metal's p."}, "notes": ["Our DFT code projects the states on free atoms' orbitals, made orthogonal by Löwdin's method, and our own script averages over energy, so counts and shares are approximate.", "A shell's centre is the mean energy of the middle 80% of its filled states, over all its element's atoms, and its marks are the means around their 10% and 90% points. Its count includes its share of the bonds, so a formally empty shell has one too.", "What a shell has below the lowest energy that is counted, as in the 2s bands of N, O and F, is left out, so its count can be short.", "Energies are from the valence-band top, and states are counted down to −12 eV. A shell may have gaps between its marks, so its centre is a mean and needn't be a level. Weight in a distant band can pull a mark far out, and the centre too.", "The shares of the highest filled and the lowest empty state are means over any states that are degenerate with them. Those within 0.3 eV can differ, since a flatter band nearby can outweigh that state.", "The rest of the states lies in shells that aren't named, such as most elements' outer s, or in no orbital, as between the atoms.", "The remaining notes are on the crystal's structure and ground state.", "In a crystal of molecules, the gap in r²SCAN+rVV10 was typically 35 to 45% narrower than by G₀W₀ in our tests."], "values": {"filled_shells": {"C 2p": {"electrons_per_atom": 2.8, "centre_eV": -5.28, "lower_mark_eV": -8.9, "upper_mark_eV": -2.4}, "H 1s": {"electrons_per_atom": 0.6, "centre_eV": -5.13, "lower_mark_eV": -8.4, "upper_mark_eV": -2.6}, "O 2p": {"electrons_per_atom": 4.3, "centre_eV": -3.68, "lower_mark_eV": -7.9, "upper_mark_eV": 0.0}, "N 2p": {"electrons_per_atom": 2.9, "centre_eV": -4.37, "lower_mark_eV": -9.0, "upper_mark_eV": -0.9}}, "shares_within_0.3_eV_of_the_valence_band_top_percent": {"O 2p": 57, "N 2p": 24, "C 2p": 4, "H 1s": 1, "the rest": 14}, "shares_within_0.3_eV_of_the_conduction_band_bottom_percent": {"N 2p": 65, "O 2p": 27, "C 2p": 3, "H 1s": 2, "the rest": 2}, "shares_of_the_highest_filled_state_percent": {"O 2p": 57, "N 2p": 25, "C 2p": 4, "H 1s": 1, "the rest": 13}, "shares_of_the_lowest_empty_state_percent": {"N 2p": 65, "O 2p": 27, "H 1s": 3, "C 2p": 3, "the rest": 3}}, "structure": {"cell": {"a": 13.531, "b": 5.485, "c": 8.243, "beta": 105.23}, "sites": [["C", "4e", 0.0816, 0.1377, 0.3253], ["C", "4e", 0.2536, 0.061, 0.2994], ["C", "4e", 0.398, 0.7374, 0.9313], ["H", "4e", 0.0507, 0.1443, 0.1893], ["H", "4e", 0.0277, 0.0532, 0.385], ["H", "4e", 0.1005, 0.1792, 0.8752], ["H", "4e", 0.3522, 0.5978, 0.4037], ["H", "4e", 0.4084, 0.6857, 0.0621], ["H", "4e", 0.4716, 0.7634, 0.9035], ["O", "4e", 0.1167, 0.739, 0.5198], ["N", "4e", 0.1745, 0.5093, 0.8649], ["N", "4e", 0.189, 0.7069, 0.9643], ["N", "4e", 0.246, 0.25, 0.1973], ["N", "4e", 0.3374, 0.2372, 0.6606], ["N", "4e", 0.3468, 0.5403, 0.8243], ["N", "4e", 0.3982, 0.0929, 0.2356]], "relaxed_in": "r²SCAN+rVV10", "starting_structure": "a measured one from the Crystallography Open Database"}, "ground_state": {"method": "r²SCAN+rVV10", "program": "our DFT code", "energy_above_hull_meV_per_atom": 424, "magnetic_order": "none"}, "notes_on_the_results": {"notes": ["The remaining notes are on the crystal's structure and ground state.", "Its volume ends 10% smaller than in the measured structure from which it began. The calculation leaves out thermal and zero-point expansion."]}, "run_times": {"this_property": ["Our DFT code, r²SCAN+rVV10 single point with density of states (64 atoms, 60 k-points, 350-point k-mesh for the density of states): 75 s on 16 vCPUs (AMD EPYC)."]}}